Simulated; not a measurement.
{"formula": "Ba2PbO3", "space_group": "P-1", "property": "lattice thermal conductivity", "of": {"temperature_K": 300}, "method": {"name": "the phonons' Boltzmann equation with three-phonon, four-phonon and isotope scattering, and wave-like tunnelling between branches, on forces from r²SCAN", "program": "The DFT code, phono3py 4.13 and FourPhonon 1.3, with our own scripts for the force constants", "known_error": "In our test of r²SCAN near 300 K on 7 crystals with such strongly damped phonons, it was typically a factor of 1.4 from the measured value, and mostly too low."}, "notes": ["The crystal is taken as perfectly ordered, and any mixing of its elements on one kind of site, as in a solid solution, would usually lower the conductivity, and greatly if their masses differ widely.", "The conductivity is a mean over directions, for the perfect lattice as it is at 0 K, whether or not that survives to this temperature.", "The force constants were fitted to the forces in 142 randomly displaced supercells, with Born charges found by perturbation theory with r²SCAN.", "The strongest bonds set the cubic forces' share, which says little of a loosely held atom.", "The carriers' medians are weighted by the heat that each mode carries, and that of the free path needn't be the product of the other two. These medians follow whichever modes still carry the heat, so more scattering can raise them.", "The carriers' speed along a direction is only its part that way, and the figures that name no direction are of the mean.", "Branches are counted from the lowest at each wavevector.", "The phonons' mesh has 891 wavevectors, and a listed mode's share of the heat is that of all its equivalent wavevectors together. The modes nearest Γ also stand for the longer waves that the mesh misses, so their shares, and those of the lowest frequencies, depend on the mesh.", "Tunnelling between branches is in the conductivity, and is left out of the shares of the heat and of the medians.", "An element's sites are numbered in the order in which the structure lists them.", "Wavevectors q are in the reciprocal axes of the conventional cell.", "The vibrations are calculated without spin–orbit coupling, which can shift them with such heavy atoms.", "The remaining notes are on the crystal's structure and ground state.", "The gap in r²SCAN is typically 20 to 30% too narrow, by our tests."], "caution": "Some of these results are doubtful; see the notes after them.", "structure": {"cell": {"a": 5.896, "b": 6.579, "c": 7.257, "alpha": 89.53, "beta": 106.11, "gamma": 95.79}, "sites": [["Ba", "2i", 0.104, 0.2623, 0.123], ["Ba", "2i", 0.195, 0.7877, 0.504], ["Pb", "2i", 0.4034, 0.2857, 0.7708], ["O", "2i", 0.1239, 0.4859, 0.7526], ["O", "2i", 0.1427, 0.0382, 0.8001], ["O", "2i", 0.3382, 0.2099, 0.4671]], "relaxed_in": "r²SCAN", "starting_structure": "a calculated one from the Alexandria database"}, "values": {"conductivity_W_per_m_K": 1.8, "conductivity_by_axis_W_per_m_K": {"a": 1.7, "b": 2.1, "c": 1.9}, "principal_conductivities_W_per_m_K": [1.0, 2.2, 2.2], "isotopically_pure_conductivity_W_per_m_K": 1.8, "conductivity_in_100_nm_grains_W_per_m_K": 1.4, "conductivity_by_axis_within_one_100_nm_grain_W_per_m_K": {"a": 1.4, "b": 1.6, "c": 1.4}, "frequency_below_which_heat_is_carried_in_100_nm_grains_cm-1": {"50%": 37, "90%": 170}, "percent_of_heat_by_the_lowest_three_branches_in_100_nm_grains": 70, "lattice_thermal_diffusivity_mm2_per_s": 1.1, "isochoric_heat_capacity_MJ_per_m3_K": 1.67, "heat_carriers": {"median_free_path_nm": 22, "median_speed_km_per_s": 1.6, "median_lifetime_ps": 12, "percent_of_heat_capacity_that_carries_half_the_heat": 1.2}, "heat_carriers_along_the_best_direction": {"median_speed_km_per_s": 1.3, "median_lifetime_ps": 11, "percent_of_heat_capacity_that_carries_half_the_heat": 0.77}, "heat_carriers_along_the_worst_direction": {"median_speed_km_per_s": 0.98, "median_lifetime_ps": 14, "percent_of_heat_capacity_that_carries_half_the_heat": 0.61}, "frequency_below_which_heat_is_carried_cm-1": {"50%": 31, "90%": 120}, "percent_of_heat_by_frequency_cm-1": {"0 to 50": 75, "50 to 100": 13, "100 to 150": 4, "150 to 200": 2, "200 to 250": 1, "250 to 300": 1, "over 300": 5}, "percent_of_heat_by_branch": {"1": 24, "2": 28, "3": 25, "4": 2, "5": 2, "6": 1, "7 to 36": 18}, "modes_that_carry_the_most_heat": [{"branch": 3, "at": "q = (0, 1/9, 0)", "equivalent_wavevectors": 2, "frequency_cm-1": 20, "speed_km_per_s": 3.4, "lifetime_ps": 41, "percent_of_heat": 2.0}, {"branch": 3, "at": "q = (1/11, 0, 0)", "equivalent_wavevectors": 2, "frequency_cm-1": 14, "speed_km_per_s": 2.9, "lifetime_ps": 58, "percent_of_heat": 1.9}, {"branch": 3, "at": "q = (0, 0, 1/9)", "equivalent_wavevectors": 2, "frequency_cm-1": 18, "speed_km_per_s": 3.7, "lifetime_ps": 36, "percent_of_heat": 1.8}, {"branch": 1, "at": "q = (0, 0, 1/9)", "equivalent_wavevectors": 2, "frequency_cm-1": 8, "speed_km_per_s": 1.6, "lifetime_ps": 170, "percent_of_heat": 1.6}, {"branch": 2, "at": "q = (0, 1/9, 0)", "equivalent_wavevectors": 2, "frequency_cm-1": 10, "speed_km_per_s": 1.9, "lifetime_ps": 83, "percent_of_heat": 1.3}, {"branch": 2, "at": "q = (0, 0, 1/9)", "equivalent_wavevectors": 2, "frequency_cm-1": 9, "speed_km_per_s": 1.8, "lifetime_ps": 100, "percent_of_heat": 1.2}, {"branch": 2, "at": "q = (1/11, 0, 0)", "equivalent_wavevectors": 2, "frequency_cm-1": 10, "speed_km_per_s": 2.0, "lifetime_ps": 72, "percent_of_heat": 1.1}, {"branch": 2, "at": "q = (0, 1/9, −1/9)", "equivalent_wavevectors": 2, "frequency_cm-1": 14, "speed_km_per_s": 2.2, "lifetime_ps": 63, "percent_of_heat": 1.1}], "heat_capacity_weighted_anharmonic_linewidth_percent_of_frequency": 4.5, "cubic_forces_at_classical_thermal_displacements_percent_of_harmonic": 20, "four_phonon_percent_of_heat_carrying_phonons_scattering": 6, "tunnelling_percent_of_conductivity": 13}, "ground_state": {"method": "r²SCAN", "program": "dft", "energy_above_hull_meV_per_atom": 42, "magnetic_order": "none"}, "notes_on_the_results": {"notes": ["The direction of the lowest principal value lies 35° from the normal to b and c.", "The conductivity would be 6% higher without four-phonon scattering, and unchanged in the relaxation-time approximation.", "Our own correction for the longest sound waves, which phono3py's mesh samples poorly, gives 10% of the conductivity.", "The grains' walls are taken to scatter every phonon. The conductivity in grains includes 0.23 W/(m K) of tunnelling, which was calculated again with the walls' scattering added to the modes' widths. The values by axis within one grain include tunnelling.", "Tunnelling isn't calculated again for the mean values without four-phonon scattering and with one isotope of each element, but is held at 0.23 W/(m K).", "By the fitted force constants, the lowest optical mode at Γ is 58 cm⁻¹, with 75% of its kinetic energy on Pb and 21% on Ba (16% on Ba1); and the lowest mode of the waves that double the cell, at q = (0, 0, 1/2), is 29 cm⁻¹, with 47% of its kinetic energy on Pb and 45% on Ba (30% on Ba2 and 15% on Ba1). Under 40 cm⁻¹ the fit can be off by tens of cm⁻¹, and can hide a weak instability. A mode can be low because its atoms are heavy, so these shares needn't show which atom is held most loosely.", "At 300 K its phonons are strongly damped. Heat then also shifts their frequencies, which is left out, and can change the value by a third or more.", "A separate calculation of its harmonic spectrum, by frozen waves, found no imaginary mode at its own wavevectors."]}, "run_times": {"this_property": ["Drawing of randomly displaced supercells: 3 s on 4 vCPUs (AMD EPYC).", "r²SCAN single point, 78 runs: from 7 s (36 atoms, 4 k-points) to 13 s (48 atoms, 4 k-points) on 4 vCPUs (AMD EPYC), summing to 13 min.", "r²SCAN single point, 68 runs: from 5 s (60 atoms, 4 k-points) to 22 s (60 atoms, 6 k-points) on 16 vCPUs, summing to 13 min.", "r²SCAN DFPT permittivity and Born charges with their ground state (12 atoms, 45 k-points, further k-points of its own for the field's response): 25 s on 16 vCPUs (Intel Xeon).", "phono3py and FourPhonon, phonon Boltzmann transport with three-phonon scattering and randomly sampled four-phonon processes, after a fit of force constants to given forces (12 atoms, 891 three-phonon q-points): 11 min on 16 vCPUs (AMD EPYC).", "Together these used 7.4 vCPU-hours."]}}